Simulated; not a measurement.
{"series": "the step Si–Si + H₂ → Si–H + H–Si, at the O vacancy of amorphous SiO₂ in a stack of SiO₂ on 4H-SiC(11-20), by its depth at interface 1, 4H-SiC(11-20) under SiO₂", "what_changes": "its depth, and with it the local bonds and strain, which differ from site to site", "about": "These values are gathered from the members' own records, and the series may have further members that aren't given here. A pair of members is compared in the methods that have both. The methods disagree on it if two put it in opposite orders, each by more than any stated margin, and it's otherwise too close to tell if one is within that margin. Signs are counted likewise. A percentage is null where the mean size is within the margin. Agreement between methods doesn't show that they're right.", "quantities": [{"quantity": "the barrier from the start, in eV", "methods_and_checks": ["Plane-wave PAW DFT, with waves that fade out about a cutoff of 510 eV and end at 561, the one k-point (¼, ¼, ¼) and 0.01 eV of Gaussian smearing. A learned potential proposed each route, and r²SCAN and HSE06 each relaxed its ends and its elastic band, unless a member's note says otherwise. The other hybrids are single points on HSE06's path, and the other functionals on r²SCAN's. Each member has its own lowest route, so the partner atoms can differ, as well as what the series changes. A route has a start and an end. Each is this route's own local minimum, with the reactants or the products side by side, and their lowest form can lie well under it. A site alone was relaxed once from the clean stack's structure, with no search for lower forms. Against 10 measured activation energies of H₂'s reaction with dangling bonds and of the H's loss, with zero-point terms, HSE06 was 0.35 eV off on average (16% of their size). That missed our marks, but beat predicting no change between like cases. The others' mean misses were: HISS 0.36 eV (17%), r²SCAN 0.39 eV (18%). At the Si and Ge of a channel, its barriers counted from H₂ in the gas were on average 0.33 eV too low (21%), and its energies to free an H atom 0.48 eV too high (18%). Some of the measured barriers count from H₂ dissolved in the oxide, which could move that first error by 0.1 eV (6%) either way. Those are all in Si, SiGe, SiC or SiO₂, and no other material's, passivant's or step's energy was checked."], "members": [{"member": "at a depth of 0.0 Å (O215, which was bonded to three O and one C)", "note": "In HSE06 and r²SCAN an atom over 5 Å away moves by over 0.4 Å between the ends, so the energies may include a change in the stack itself. In r²SCAN another route's start, with the reactants placed otherwise, lies 0.36 eV under this one's, so the barrier from there is that much higher.", "HSE06": 1.84, "HISS": 2.02, "r²SCAN": 1.8, "r²SCAN+rVV10": 1.8, "RPBE": 1.72}, {"member": "at a depth of 1.2 Å (O216, which was bonded to three O and one C)", "HSE06": 1.6, "HISS": 1.75, "r²SCAN": 1.55, "r²SCAN+rVV10": 1.55, "RPBE": 1.52}, {"member": "at a depth of 3.2 Å (O210, which was bonded to four O)", "note": "In HSE06 and r²SCAN an atom over 5 Å away moves by over 0.4 Å between the ends, so the energies may include a change in the stack itself.", "HSE06": 2.65, "HISS": 2.8, "r²SCAN": 2.63, "r²SCAN+rVV10": 2.64, "RPBE": 2.61}, {"member": "at a depth of 5.0 Å (O245, which was bonded to four O)", "HSE06": 1.92, "HISS": 1.96, "r²SCAN": 1.89, "r²SCAN+rVV10": 1.88, "RPBE": 2.09}], "agreement": {"margin": 0.05, "all methods": {"on_each_member's_sign": {"agree": 4, "disagree": 0}, "on_each_pair's_order": {"agree": 5, "disagree": 1}}, "HISS against HSE06": {"on_each_member's_sign": {"agree": 4, "disagree": 0}, "on_each_pair's_order": {"agree": 5, "disagree": 1}, "mean_difference": 0.13, "mean_absolute_difference_as_percent_of_the_mean_size": 6.5, "mean_absolute_difference_in_changes_between_members_as_percent_of_their_mean_size": 13.0}, "r²SCAN against HSE06": {"on_each_member's_sign": {"agree": 4, "disagree": 0}, "on_each_pair's_order": {"agree": 6, "disagree": 0}, "mean_difference": -0.035, "mean_absolute_difference_as_percent_of_the_mean_size": 1.7, "mean_absolute_difference_in_changes_between_members_as_percent_of_their_mean_size": 3.1}, "r²SCAN+rVV10 against HSE06": {"on_each_member's_sign": {"agree": 4, "disagree": 0}, "on_each_pair's_order": {"agree": 6, "disagree": 0}, "mean_difference": -0.035, "mean_absolute_difference_as_percent_of_the_mean_size": 1.7, "mean_absolute_difference_in_changes_between_members_as_percent_of_their_mean_size": 3.7}, "RPBE against HSE06": {"on_each_member's_sign": {"agree": 4, "disagree": 0}, "on_each_pair's_order": {"agree": 6, "disagree": 0}, "mean_difference": -0.0175, "mean_absolute_difference_as_percent_of_the_mean_size": 5.1, "mean_absolute_difference_in_changes_between_members_as_percent_of_their_mean_size": 28.2}}}, {"quantity": "the reverse barrier, in eV", "methods_and_checks": ["Plane-wave PAW DFT, with waves that fade out about a cutoff of 510 eV and end at 561, the one k-point (¼, ¼, ¼) and 0.01 eV of Gaussian smearing. A learned potential proposed each route, and r²SCAN and HSE06 each relaxed its ends and its elastic band, unless a member's note says otherwise. The other hybrids are single points on HSE06's path, and the other functionals on r²SCAN's. Each member has its own lowest route, so the partner atoms can differ, as well as what the series changes. A route has a start and an end. Each is this route's own local minimum, with the reactants or the products side by side, and their lowest form can lie well under it. A site alone was relaxed once from the clean stack's structure, with no search for lower forms. Against 10 measured activation energies of H₂'s reaction with dangling bonds and of the H's loss, with zero-point terms, HSE06 was 0.35 eV off on average (16% of their size). That missed our marks, but beat predicting no change between like cases. The others' mean misses were: HISS 0.36 eV (17%), r²SCAN 0.39 eV (18%). At the Si and Ge of a channel, its barriers counted from H₂ in the gas were on average 0.33 eV too low (21%), and its energies to free an H atom 0.48 eV too high (18%). Some of the measured barriers count from H₂ dissolved in the oxide, which could move that first error by 0.1 eV (6%) either way. Those are all in Si, SiGe, SiC or SiO₂, and no other material's, passivant's or step's energy was checked."], "members": [{"member": "at a depth of 0.0 Å (O215, which was bonded to three O and one C)", "note": "In HSE06 and r²SCAN an atom over 5 Å away moves by over 0.4 Å between the ends, so the energies may include a change in the stack itself. In r²SCAN another route's start, with the reactants placed otherwise, lies 0.36 eV under this one's, so the barrier from there is that much higher.", "HSE06": 1.86, "HISS": 2.11, "r²SCAN": 1.8, "r²SCAN+rVV10": 1.78, "RPBE": 1.66}, {"member": "at a depth of 1.2 Å (O216, which was bonded to three O and one C)", "HSE06": 2.21, "HISS": 2.41, "r²SCAN": 2.22, "r²SCAN+rVV10": 2.22, "RPBE": 2.1}, {"member": "at a depth of 3.2 Å (O210, which was bonded to four O)", "note": "In HSE06 and r²SCAN an atom over 5 Å away moves by over 0.4 Å between the ends, so the energies may include a change in the stack itself.", "HSE06": 2.8, "HISS": 3.14, "r²SCAN": 2.7, "r²SCAN+rVV10": 2.68, "RPBE": 2.35}, {"member": "at a depth of 5.0 Å (O245, which was bonded to four O)", "HSE06": 3.05, "HISS": 3.42, "r²SCAN": 2.98, "r²SCAN+rVV10": 2.97, "RPBE": 2.56}], "agreement": {"margin": 0.05, "all methods": {"on_each_member's_sign": {"agree": 4, "disagree": 0}, "on_each_pair's_order": {"agree": 6, "disagree": 0}}, "HISS against HSE06": {"on_each_member's_sign": {"agree": 4, "disagree": 0}, "on_each_pair's_order": {"agree": 6, "disagree": 0}, "mean_difference": 0.29, "mean_absolute_difference_as_percent_of_the_mean_size": 11.7, "mean_absolute_difference_in_changes_between_members_as_percent_of_their_mean_size": 14.4}, "r²SCAN against HSE06": {"on_each_member's_sign": {"agree": 4, "disagree": 0}, "on_each_pair's_order": {"agree": 6, "disagree": 0}, "mean_difference": -0.055, "mean_absolute_difference_as_percent_of_the_mean_size": 2.4, "mean_absolute_difference_in_changes_between_members_as_percent_of_their_mean_size": 8.2}, "r²SCAN+rVV10 against HSE06": {"on_each_member's_sign": {"agree": 4, "disagree": 0}, "on_each_pair's_order": {"agree": 6, "disagree": 0}, "mean_difference": -0.0675, "mean_absolute_difference_as_percent_of_the_mean_size": 2.9, "mean_absolute_difference_in_changes_between_members_as_percent_of_their_mean_size": 9.4}, "RPBE against HSE06": {"on_each_member's_sign": {"agree": 4, "disagree": 0}, "on_each_pair's_order": {"agree": 6, "disagree": 0}, "mean_difference": -0.312, "mean_absolute_difference_as_percent_of_the_mean_size": 12.6, "mean_absolute_difference_in_changes_between_members_as_percent_of_their_mean_size": 33.4}}}, {"quantity": "the reaction energy, in eV", "methods_and_checks": ["Plane-wave PAW DFT, with waves that fade out about a cutoff of 510 eV and end at 561, the one k-point (¼, ¼, ¼) and 0.01 eV of Gaussian smearing. A learned potential proposed each route, and r²SCAN and HSE06 each relaxed its ends and its elastic band, unless a member's note says otherwise. The other hybrids are single points on HSE06's path, and the other functionals on r²SCAN's. Each member has its own lowest route, so the partner atoms can differ, as well as what the series changes. A route has a start and an end. Each is this route's own local minimum, with the reactants or the products side by side, and their lowest form can lie well under it. A site alone was relaxed once from the clean stack's structure, with no search for lower forms. Against 10 measured activation energies of H₂'s reaction with dangling bonds and of the H's loss, with zero-point terms, HSE06 was 0.35 eV off on average (16% of their size). That missed our marks, but beat predicting no change between like cases. The others' mean misses were: HISS 0.36 eV (17%), r²SCAN 0.39 eV (18%). At the Si and Ge of a channel, its barriers counted from H₂ in the gas were on average 0.33 eV too low (21%), and its energies to free an H atom 0.48 eV too high (18%). Some of the measured barriers count from H₂ dissolved in the oxide, which could move that first error by 0.1 eV (6%) either way. Those are all in Si, SiGe, SiC or SiO₂, and no other material's, passivant's or step's energy was checked."], "members": [{"member": "at a depth of 0.0 Å (O215, which was bonded to three O and one C)", "note": "In HSE06 and r²SCAN an atom over 5 Å away moves by over 0.4 Å between the ends, so the energies may include a change in the stack itself. In r²SCAN another route's start, with the reactants placed otherwise, lies 0.36 eV under this one's, so the barrier from there is that much higher.", "HSE06": -0.02, "HISS": -0.1, "r²SCAN": 0.0, "r²SCAN+rVV10": 0.02, "RPBE": 0.06}, {"member": "at a depth of 1.2 Å (O216, which was bonded to three O and one C)", "HSE06": -0.61, "HISS": -0.66, "r²SCAN": -0.67, "r²SCAN+rVV10": -0.67, "RPBE": -0.58}, {"member": "at a depth of 3.2 Å (O210, which was bonded to four O)", "note": "In HSE06 and r²SCAN an atom over 5 Å away moves by over 0.4 Å between the ends, so the energies may include a change in the stack itself.", "HSE06": -0.16, "HISS": -0.34, "r²SCAN": -0.07, "r²SCAN+rVV10": -0.04, "RPBE": 0.26}, {"member": "at a depth of 5.0 Å (O245, which was bonded to four O)", "HSE06": -1.13, "HISS": -1.46, "r²SCAN": -1.09, "r²SCAN+rVV10": -1.08, "RPBE": -0.46}], "agreement": {"margin": 0.05, "all methods": {"on_each_member's_sign": {"agree": 2, "disagree": 2}, "on_each_pair's_order": {"agree": 4, "disagree": 2}}, "HISS against HSE06": {"on_each_member's_sign": {"agree": 3, "disagree": 0, "too_close_to_tell": 1}, "on_each_pair's_order": {"agree": 6, "disagree": 0}, "mean_difference": -0.16, "mean_absolute_difference_as_percent_of_the_mean_size": 33.3, "mean_absolute_difference_in_changes_between_members_as_percent_of_their_mean_size": 24.9}, "r²SCAN against HSE06": {"on_each_member's_sign": {"agree": 3, "disagree": 0, "too_close_to_tell": 1}, "on_each_pair's_order": {"agree": 6, "disagree": 0}, "mean_difference": 0.0225, "mean_absolute_difference_as_percent_of_the_mean_size": 10.9, "mean_absolute_difference_in_changes_between_members_as_percent_of_their_mean_size": 12.4}, "r²SCAN+rVV10 against HSE06": {"on_each_member's_sign": {"agree": 2, "disagree": 0, "too_close_to_tell": 2}, "on_each_pair's_order": {"agree": 6, "disagree": 0}, "mean_difference": 0.0375, "mean_absolute_difference_as_percent_of_the_mean_size": 14.1, "mean_absolute_difference_in_changes_between_members_as_percent_of_their_mean_size": 14.6}, "RPBE against HSE06": {"on_each_member's_sign": {"agree": 2, "disagree": 1, "too_close_to_tell": 1}, "on_each_pair's_order": {"agree": 4, "disagree": 2}, "mean_difference": 0.3, "mean_absolute_difference_as_percent_of_the_mean_size": 62.5, "mean_absolute_difference_in_changes_between_members_as_percent_of_their_mean_size": 59.8}}}, {"quantity": "the top's height over the separated reactants, with the site neutral, any molecule in the gas and any carrier at the band edge of 4H-SiC, in eV", "methods_and_checks": ["Plane-wave PAW DFT, with waves that fade out about a cutoff of 510 eV and end at 561, the one k-point (¼, ¼, ¼) and 0.01 eV of Gaussian smearing. A learned potential proposed each route, and r²SCAN and HSE06 each relaxed its ends and its elastic band, unless a member's note says otherwise. The other hybrids are single points on HSE06's path, and the other functionals on r²SCAN's. Each member has its own lowest route, so the partner atoms can differ, as well as what the series changes. A route has a start and an end. Each is this route's own local minimum, with the reactants or the products side by side, and their lowest form can lie well under it. A site alone was relaxed once from the clean stack's structure, with no search for lower forms. Against 10 measured activation energies of H₂'s reaction with dangling bonds and of the H's loss, with zero-point terms, HSE06 was 0.35 eV off on average (16% of their size). That missed our marks, but beat predicting no change between like cases. The others' mean misses were: HISS 0.36 eV (17%), r²SCAN 0.39 eV (18%). At the Si and Ge of a channel, its barriers counted from H₂ in the gas were on average 0.33 eV too low (21%), and its energies to free an H atom 0.48 eV too high (18%). Some of the measured barriers count from H₂ dissolved in the oxide, which could move that first error by 0.1 eV (6%) either way. Those are all in Si, SiGe, SiC or SiO₂, and no other material's, passivant's or step's energy was checked."], "members": [{"member": "at a depth of 0.0 Å (O215, which was bonded to three O and one C)", "note": "In HSE06 and r²SCAN an atom over 5 Å away moves by over 0.4 Å between the ends, so the energies may include a change in the stack itself. In r²SCAN another route's start, with the reactants placed otherwise, lies 0.36 eV under this one's, so the barrier from there is that much higher.", "HSE06": 2.27, "HISS": 2.38, "r²SCAN": 2.19, "r²SCAN+rVV10": 2.09, "RPBE": 2.47}, {"member": "at a depth of 1.2 Å (O216, which was bonded to three O and one C)", "HSE06": 1.66, "HISS": 1.79, "r²SCAN": 1.54, "r²SCAN+rVV10": 1.44, "RPBE": 1.73}, {"member": "at a depth of 3.2 Å (O210, which was bonded to four O)", "note": "In HSE06 and r²SCAN an atom over 5 Å away moves by over 0.4 Å between the ends, so the energies may include a change in the stack itself.", "HSE06": 2.75, "HISS": 2.86, "r²SCAN": 2.65, "r²SCAN+rVV10": 2.55, "RPBE": 2.96}, {"member": "at a depth of 5.0 Å (O245, which was bonded to four O)", "HSE06": 2.1, "HISS": 2.1, "r²SCAN": 2.01, "r²SCAN+rVV10": 1.9, "RPBE": 2.5}], "agreement": {"margin": 0.05, "all methods": {"on_each_member's_sign": {"agree": 4, "disagree": 0}, "on_each_pair's_order": {"agree": 5, "disagree": 0, "too_close_to_tell": 1}}, "HISS against HSE06": {"on_each_member's_sign": {"agree": 4, "disagree": 0}, "on_each_pair's_order": {"agree": 6, "disagree": 0}, "mean_difference": 0.0875, "mean_absolute_difference_as_percent_of_the_mean_size": 4.0, "mean_absolute_difference_in_changes_between_members_as_percent_of_their_mean_size": 11.3}, "r²SCAN against HSE06": {"on_each_member's_sign": {"agree": 4, "disagree": 0}, "on_each_pair's_order": {"agree": 6, "disagree": 0}, "mean_difference": -0.0975, "mean_absolute_difference_as_percent_of_the_mean_size": 4.4, "mean_absolute_difference_in_changes_between_members_as_percent_of_their_mean_size": 3.8}, "r²SCAN+rVV10 against HSE06": {"on_each_member's_sign": {"agree": 4, "disagree": 0}, "on_each_pair's_order": {"agree": 6, "disagree": 0}, "mean_difference": -0.2, "mean_absolute_difference_as_percent_of_the_mean_size": 9.1, "mean_absolute_difference_in_changes_between_members_as_percent_of_their_mean_size": 3.5}, "RPBE against HSE06": {"on_each_member's_sign": {"agree": 4, "disagree": 0}, "on_each_pair's_order": {"agree": 5, "disagree": 0, "too_close_to_tell": 1}, "mean_difference": 0.22, "mean_absolute_difference_as_percent_of_the_mean_size": 10.0, "mean_absolute_difference_in_changes_between_members_as_percent_of_their_mean_size": 29.1}}}]}